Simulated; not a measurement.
{"formula": "CsPaOSe2", "space_group": "P2_1/m", "property": "orbital make-up of the electronic states", "method": {"name": "r²SCAN+rVV10, with Löwdin's projections of the states", "program": "our DFT code", "known_error": "In our tests on 61 crystals, our DFT code and VASP agreed within 0.05 eV on a centre and 1 point on a share nine times in ten, but another choice of orbitals often changes a share by 10 to 60% of itself, and typically moves a centre by 0.1 eV, or by 0.3 for an early metal's d and 0.7 for a metal's p."}, "notes": ["Our DFT code projects the states on free atoms' orbitals, made orthogonal by Löwdin's method, and our own script averages over energy, so counts and shares are approximate.", "A shell's centre is the mean energy of the middle 80% of its filled states, over all its element's atoms, and its marks are the means around their 10% and 90% points. Its count includes its share of the bonds, so a formally empty shell has one too.", "What a shell has below the lowest energy that is counted, as in the 2s bands of N, O and F, is left out, so its count can be short.", "Energies are from the valence-band top, and states are counted down to −12 eV, or −17 for Cs 5p. A shell may have gaps between its marks, so its centre is a mean and needn't be a level. Weight in a distant band can pull a mark far out, and the centre too.", "In reality the 5f states of Pa are much changed by spin–orbit coupling and by correlation, which are left out, so their figures are only a rough guide.", "The shares of the highest filled and the lowest empty state are means over any states that are degenerate with them. Those within 0.3 eV can differ, since a flatter band nearby can outweigh that state.", "The rest of the states lies in shells that aren't named, such as most elements' outer s, or in no orbital, as between the atoms. Most metals' empty p shells aren't projected on, so their neighbours' counts and shares take in part of that weight.", "The empty d shell of Cs isn't projected on, so the other atoms' shares take in part of that weight.", "The d shell of Pa is wide enough to take in part of the neighbours' states, so its weight in the filled states can be too high.", "These states are calculated without spin–orbit coupling, which would split Cs 5p and Se 4p.", "The remaining notes are on the crystal's structure and ground state.", "Few compounds of Pa have been made, so a missing competing phase is likelier than usual.", "The gap in r²SCAN+rVV10 is typically 20 to 30% too narrow, by our tests.", "With spin–orbit coupling a gap in r²SCAN+rVV10 is usually too narrow, so it needn't be nearer the real one than the gap without."], "values": {"filled_shells": {"Cs 5p": {"electrons_per_atom": 6.0, "centre_eV": -7.05, "lower_mark_eV": -7.2, "upper_mark_eV": -6.6}, "Pa 6d": {"electrons_per_atom": 2.3, "centre_eV": -2.99, "lower_mark_eV": -9.9, "upper_mark_eV": -0.8}, "Pa 5f": {"electrons_per_atom": 1.6, "centre_eV": -1.46, "lower_mark_eV": -3.4, "upper_mark_eV": -0.4}, "O 2p": {"electrons_per_atom": 4.4, "centre_eV": -2.98, "lower_mark_eV": -3.4, "upper_mark_eV": -1.7}, "Se 4p": {"electrons_per_atom": 4.5, "centre_eV": -1.08, "lower_mark_eV": -2.5, "upper_mark_eV": -0.2}}, "shares_within_0.3_eV_of_the_valence_band_top_percent": {"Se 4p": 80, "Pa 5f": 8, "O 2p": 6, "Pa 6d": 3, "the rest": 4}, "shares_within_0.3_eV_of_the_conduction_band_bottom_percent": {"Pa 5f": 91, "Pa 6d": 5, "Se 4p": 2, "the rest": 1}, "shares_of_the_highest_filled_state_percent": {"Se 4p": 82, "Pa 5f": 8, "O 2p": 5, "Pa 6d": 2, "the rest": 3}, "shares_of_the_lowest_empty_state_percent": {"Pa 5f": 87, "Pa 6d": 8, "Se 4p": 2, "the rest": 2}}, "structure": {"cell": {"a": 8.067, "b": 4.305, "c": 9.522, "beta": 105.86}, "sites": [["Cs", "2e", 0.1869, 0.25, 0.3128], ["Pa", "2e", 0.3119, 0.25, 0.8276], ["O", "2e", 0.073, 0.25, 0.7755], ["Se", "2e", 0.6607, 0.25, 0.3563], ["Se", "2e", 0.6803, 0.25, 0.9613]], "relaxed_in": "r²SCAN+rVV10", "starting_structure": "a calculated one from the Alexandria database"}, "ground_state": {"method": "r²SCAN+rVV10", "program": "our DFT code", "energy_above_hull_meV_per_atom": 36, "magnetic_order": "none"}, "notes_on_the_results": {"notes": ["The highest energy at which Cs 5p holds most of the states is −6.81 eV, and the next band begins 3.30 eV above that."]}, "run_times": {"this_property": ["Our DFT code, r²SCAN+rVV10 single point with density of states (10 atoms, 72 k-points, 546-point k-mesh for the density of states): 42 s on 16 vCPUs (Intel Xeon)."]}}